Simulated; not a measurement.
{"formula": "InAs", "space_group": "F-43m", "property": "point defect", "of": {"defect": "Zn on In's site"}, "method": {"name": "r²SCAN+rVV10 supercell at one k-point, searched from several starting structures in PBEsol, corrected for its size, and set against HSE06's band edges, with the energies of the states that are stable or nearly so from a larger supercell of 128 atoms", "program": "VASP 6.6.1, with our DFT code for the band edges and the permittivity, and pydefect 0.10.1 for the correction", "known_error": "Twenty-four acceptors' levels were 0.26 eV from measured ones on average, and mostly too deep; formation energies were 0.5 eV off for Schottky and Frenkel pairs, nearly all in halides, and a like calculation of neutral oxygen vacancies was 0.8 eV off; those tests had no larger supercell, with which 21 acceptors' error fell from 0.22 to 0.16 eV."}, "notes": ["Charges from +1 to −1 were calculated, in a supercell of 54 atoms whose images lie 12.9 Å apart. There, at one mean-value k-point, away from Γ, VASP relaxed six defect structures with PBEsol, and then, with r²SCAN+rVV10, the best at each charge that the defect held. A relaxation stops, often at its first step in the second functional, once it is predicted to gain under 4 meV more in the first or 8 meV in the second, and that gain is counted. One that runs out of steps may have up to 50 meV left. The size correction (after Kumagai and Oba) uses a static permittivity of 14.9, from our DFT code's perturbation theory with r²SCAN. That functional gives this crystal a direct gap of only 0.15 eV, so the permittivity is a rough one, from a coarse k-mesh that avoids the points of high symmetry.", "Only the nearest neighbours are listed, so longer bonds may be left out."], "caution": "The crystal's structure or ground state is in some doubt; see the notes after the results.", "values": {"host_band_gap_eV": 0.43, "stable_charges": [0, -1], "transition_levels": [{"charges": "0/-1", "above_valence_band_eV": 0.02, "below_conduction_band_eV": 0.4, "kind": "shallow acceptor"}], "formation_energy_with_fermi_level_at_valence_band_top_eV": {"0": 0.56, "-1": 0.58}, "formation_energy_with_fermi_level_in_mid_gap_eV": 0.36, "growth_for_these_energies": {"favours_the_defect": "most", "chemical_potentials_from_elements_at_0_K_eV": {"Zn": -0.2, "In": -0.52}, "in_equilibrium_with": ["solid Zn₃As₂ from the Materials Project", "solid ZnAs₂ from the Materials Project"]}}, "measured": ["Measured on InAs (F-43m): defect level above the valence band 25 meV (for Zn, acceptor).", "Measured on InAs (F-43m): defect level above the valence band 10 meV (for Zn, acceptor).", "Measured on InAs (F-43m): defect level above the valence band 25 meV, or 0.025 eV (for Zn, acceptor).", "Measured on InAs (zincblende, F-43m): defect level above the valence band 0.01 eV (for Zn, shallow acceptor).", "Measured on InAs (F-43m): defect level above the valence band 10 meV, or 0.01 eV (for Zn, acceptor)."], "structure": {"cell": {"a": 6.082}, "sites": [["In", "4a", 0, 0, 0], ["As", "4c", 0.25, 0.25, 0.25]], "relaxed_in": "r²SCAN+rVV10", "starting_structure": "a measured one from the Crystallography Open Database"}, "ground_state": {"method": "r²SCAN+rVV10", "program": "our DFT code", "energy_above_hull_meV_per_atom": 0, "magnetic_order": "none"}, "notes_on_the_results": {"notes": ["Aligned by the mean electrostatic potential, HSE06's valence-band top lies 0.14 eV below r²SCAN+rVV10's, and its conduction-band bottom 0.16 eV above r²SCAN+rVV10's, whose gap is 0.13 eV with the supercell's settings. Unless it is said below, a deep level stays put while those edges move, so its depth changes by that edge's shift.", "With r²SCAN+rVV10, VASP also relaxed the states that are stable or nearly so in a larger supercell, of 128 atoms whose images lie 17.2 Å apart, and corrected them likewise. That changed their energies by −0.01 eV at −1. The results include those changes, while the structures and any other state's energy are the first cell's. Counting from the valence-band top, the first cell alone gave (0/−1) shallow, about 0.023 eV from the valence-band top by a hydrogen-like model.", "The level (0/−1) is shallow: no deeper state of its hole was found by a search that began in PBEsol, and a hydrogen-like model with a calculated band mass of 0.37 free-electron masses binds it by roughly 0.023 eV.", "At a charge of −1, it has 4 As at 2.46 Å, where In had 4 As at 2.63 Å.", "The remaining notes are on the crystal's structure and ground state.", "In r²SCAN+rVV10, a gap as narrow as this crystal's is often half the real one, or less."]}, "run_times": {"this_property": ["Our DFT code, r²SCAN single point, 2 runs (2 atoms): 2 s (6×6×6 k-mesh) and 6 s (9×9×9 k-mesh) on 4 vCPUs (AMD EPYC 9R45).", "Our DFT code, r²SCAN single point with band energies, 4 runs (2 atoms, 7×7×7 k-mesh): from 3 s (bands at 2 k-points) to 5 s (bands at 4 k-points) on 4 vCPUs, summing to 16 s.", "Our DFT code, HSE06 single point with band energies, 2 runs (2 atoms, 7×7×7 k-mesh): 5 s (bands at 1 k-point) and 17 s (bands at 2 k-points) on 16 vCPUs (AMD EPYC).", "Our DFT code, r²SCAN DFPT permittivity and Born charges with their ground state (2 atoms, 5×5×5 k-mesh): 16 s on 4 vCPUs (Intel Xeon Platinum 8488C).", "Our DFT code, r²SCAN DFPT Γ-point phonons with their ground state (2 atoms, 5×5×5 k-mesh): 31 s on 4 vCPUs (Intel Xeon Platinum 8259CL).", "pydefect, finite-size charge corrections, 6 runs: 2 to 3 s each on 4 vCPUs, summing to 14 s.", "Its runs, timed or not, include those on the perfect crystal, and any on an element, but not those behind its hull of competing phases."]}}